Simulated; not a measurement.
{"film": "amorphous In–Ga–Zn oxide (In:Ga:Zn = 1:3:2)", "defect": "one added H", "method": "Plane-wave PAW DFT in VASP 6.6.1, with the potentials In_d, Ga_d_GW, Zn, O and H, at 450 eV, in a periodic amorphous cell of about 72 metal atoms, made self-consistent at the one k-point (¼, ¼, ¼). Each run begins with a rough one in PBEsol, which in a charged cell gives a BRMIX warning, as it starts from neutral atoms. Every run is a single point at a structure that r²SCAN relaxed in our DFT code, in a cell that a learned potential had quenched. A defect's structure is a minimum from a search about one site. It needn't be the lowest there, nor its charge the stable one. The cell has one defect for about 100 O, and a uniform background cancels any charge. Its O are matched to the perfect film's by the least movement, which also names any vacant site, and a distance from the defect is from the nearest of that site and its H. r²SCAN and LAK are meta-GGAs, and HSE06 is a screened hybrid. A quadrupole coupling, as NMR sees it, is C_Q = eQV_zz/h, where V_zz is the largest principal value in size of the electric field gradient at the nucleus, with the atoms at rest and no spin. η is that tensor's asymmetry, from 0 to 1, and near 1 the sign of C_Q means little. Q is 2.85783 for ²H, −25.58 for ¹⁷O, 772 for ¹¹⁵In, 107 for ⁷¹Ga and 122 for ⁶⁷Zn, in mb (Pyykkö, Mol. Phys. 116, 1328, 2018), the last good to 8%. The cores are frozen, so their polarisation is left out. The atoms described are any H, any hydroxyl's O, the nearest metal to any H on metal and, where electrons are trapped, the nearby metal or pair of metals whose spheres gain most s electrons in r²SCAN. Beside an H, those must also match the metals that hold the electrons in our DFT code. If that leaves no O or no metal, the most changed one is added, which is that within 4 Å whose 1s level the defect moves most, up or down. In, Ga and Zn count as bonded to O within 2.65, 2.35 and 2.5 Å, and to H within 2.45, 2.2 and 2.25, and H to O within 1.3.", "film's_making": "The film is modelled by 8 cubic, periodic and stoichiometric cells of 168 atoms, with no surface and no hydrogen of their own. A learned potential cooled each from a melt, at 10 K/ps from 1,900 to 700 K, at no pressure. r²SCAN relaxed the cells to zero pressure, though a cube keeps a shear stress of about 1 GPa, and aged them: it put a vacancy (neutral, and +2) or a proton at each O, or a hydride beside each metal atom, relaxed, undid that and relaxed again, and kept any form that was over 0.04 eV lower with no O–O or metal–metal bond. A wider search can still find lower ones. A sputtered or ALD film isn't made so, and its structure may differ.", "known_errors": "Against PySCF's r²SCAN with all electrons in 11 small molecules, the gradients at In, Ga and Zn were on average 10 to 12% too small with the usual potentials, and 2 to 4% with semicore ones, which free the next s and p shells. With either they were about 4% too small at O, and 3% too large at H. In four cells of amorphous InGaZnO₄, semicore potentials raised In's by 10%, Ga's by 9% and Zn's by 4%. No value here is corrected for that. In five defects' cells with the usual potentials, a cutoff of 600 eV or four k-points moved an element's in r²SCAN by under 1% on average. No larger cell was tried, and no second code has repeated a film.", "lab_check": "Against seven measured couplings of Zn, Ga and O in crystalline oxides and hydroxides, r²SCAN's median miss was 20%, which misses our bar of 15%, LAK's 20% and HSE06's 18%. r²SCAN's were 20 to 26% too small at three Ga, 43% at the one Zn, and up to 17% too large at three O. With semicore potentials, which we tried afterwards, its median miss was 18%. We found none at In or H, or in a film.", "series": "Quadrupole couplings: added H atoms in amorphous In–Ga–Zn oxide (In:Ga:Zn = 1:3:2)", "cell": {"name": "cell 7, site 116", "atoms_with_no_defect": "In12 Ga36 Zn24 O96", "side_Å": 12.93, "film's_density_g/cm³": 5.48}, "charge": "−1", "hydrogen_is": "H on metal", "atoms_within_4_Å_of_the_defect_or_described_below,_by_their_numbers_in_this_cell,_xyz_in_Å": "H 168: 0.00 0.00 0.00; Zn 63: 0.94 -0.50 1.48; In 4: -1.45 1.17 0.62; O 116: 0.07 1.23 2.09; O 160: -0.25 -2.43 -0.62; Zn 65: 1.11 0.70 -2.23; O 157: -0.62 -0.01 -2.56; O 154: 2.13 1.41 -0.81; O 74: -2.49 -0.79 0.79; Ga 18: -1.40 -2.28 0.82; Ga 22: -1.08 -1.74 -2.10; O 89: -0.20 -2.01 2.19; O 85: -0.50 3.06 0.04; O 83: 2.92 -0.71 1.07; Zn 55: 0.88 2.92 1.42; Zn 50: 3.34 -0.16 -0.78; O 119: -3.37 1.35 -0.48; O 110: 2.69 -0.66 -2.67; Ga 30: -3.76 -0.54 -0.64; O 156: -2.92 -1.77 -1.84; O 114: 1.81 -0.26 3.46", "about_this_form": ["This form came from a search for H on metal, which usually isn't the lowest at this charge: in r²SCAN a hydroxyl beside a metal–metal bond is often lower."], "nuclei": [{"nucleus": "²H of atom 168", "is": "an H on metal", "neighbours_(and_how_many_O_each_metal_has)": "Zn at 1.83 Å (4 O), In at 1.97 Å (5 O); nearest O at 2.42 and 2.52 Å", "C_Q_MHz": {"r²SCAN": -0.025, "LAK": -0.026, "HSE06": -0.027}, "η": {"r²SCAN": 0.8, "LAK": 0.79, "HSE06": 0.84}}, {"nucleus": "¹⁷O of atom 116", "is": "the most changed O within 4 Å", "neighbours_(and_how_many_O_each_metal_has)": "Zn at 1.99 Å (4 O), Zn at 2.03 Å (4 O), In at 2.11 Å (5 O), In at 2.12 Å (5 O)", "from_the_defect_Å": 2.42, "in_the_perfect_film": "Zn at 1.97 Å (4 O), Zn at 2.03 Å (4 O), In at 2.08 Å (5 O), In at 2.26 Å (5 O)", "moved_from_there_Å": 0.43, "in_the_perfect_film_in_r²SCAN": {"C_Q_MHz": 1.41, "η": 0.95}, "C_Q_MHz": {"r²SCAN": -1.47, "LAK": -1.36, "HSE06": -1.58}, "η": {"r²SCAN": 0.78, "LAK": 0.84, "HSE06": 0.76}}, {"nucleus": "⁶⁷Zn of atom 63", "is": "the nearest metal to an H on metal", "neighbours": "O at 2.02, 2.03, 2.03 and 2.17 Å; H at 1.83 Å; nearest metal Zn at 2.96 Å", "from_the_defect_Å": 1.83, "in_the_perfect_film": "O at 1.94, 1.96, 1.97 and 2.06 Å; nearest metal Zn at 2.96 Å", "moved_from_there_Å": 0.33, "in_the_perfect_film_in_r²SCAN": {"C_Q_MHz": 21.9, "η": 0.66}, "C_Q_MHz": {"r²SCAN": -7.6, "LAK": -7.8, "HSE06": -7.8}, "η": {"r²SCAN": 0.3, "LAK": 0.32, "HSE06": 0.27}}], "other_atoms_within_4_Å": {"columns": "the atom (and its neighbours), its distance from the defect in Å, C_Q in MHz in the perfect film in r²SCAN, the same here in r²SCAN, LAK and HSE06, and η here in r²SCAN", "rows": ["In 4 (5 O and 1 H, was 5 O) 1.97 259 173 171 183 0.59", "O 160 (InGa2) 2.52 3.04 4.72 4.50 4.87 0.12", "Zn 65 (4 O) 2.59 22.6 -28.3 -28.6 -29.6 0.85", "O 157 (Ga2Zn) 2.63 4.27 5.12 4.78 5.31 0.23", "O 154 (InZn2) 2.68 -3.47 -3.97 -3.66 -4.24 0.73", "O 74 (InGa2) 2.73 3.56 2.94 2.71 3.13 0.81", "Ga 18 (4 O) 2.80 -8.0 5.9 6.0 6.1 0.59", "Ga 22 (4 O) 2.93 -7.9 11.9 11.8 12.2 0.56", "O 89 (Ga2Zn) 2.98 5.68 5.50 5.09 5.72 0.34", "O 85 (InGaZn) 3.10 4.76 4.60 4.22 4.77 0.79", "O 83 (GaZn3) 3.19 -1.89 -2.14 -1.98 -2.27 0.75", "Zn 55 (4 O) 3.36 39.7 50.9 52.0 51.0 0.06", "Zn 50 (4 O) 3.43 18.5 16.7 17.0 17.0 0.25", "O 119 (InGa2Zn) 3.66 -2.10 -2.15 -2.09 -2.23 0.54", "O 110 (InGaZn2) 3.84 3.34 3.58 3.43 3.68 0.75", "Ga 30 (5 O) 3.85 5.2 4.6 4.4 4.8 0.86", "O 156 (Ga3) 3.88 4.78 4.98 4.67 5.14 0.46", "O 114 (InGaZn2) 3.91 -3.35 -3.12 -3.03 -3.24 0.86"]}, "run_times": ["r²SCAN ground state, with core levels and field gradients, in VASP, 2 runs (168 to 169 atoms): 778 to 849 s each on 16 vCPUs (Intel Xeon).", "LAK ground state, with core levels and field gradients, in VASP (169 atoms): 792 s on 16 vCPUs (Intel Xeon).", "HSE06 ground state, with core levels and field gradients, in VASP (169 atoms): 3,285 s on 16 vCPUs (AMD EPYC)."]}